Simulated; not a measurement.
{"material": "amorphous SiO₂/largely crystalline HfO₂ with an oxide layer of 50% Ac and 50% Hg", "family": "dipole layers between amorphous silica and largely crystalline hafnia", "design": {"dopant": "Hg", "codopant": "Ac", "share": 50}, "added_cations_1e14_per_cm2": {"Ac": 3.63, "Hg": 3.63}, "method": "Learned potentials made this structure. NEP89 quenched the two films, and PET-MAD relaxed them, and then, with every mass set to 25 u, melted the middle of the stack at 5000 K, held it at 3200 K for 4.5 ps, cooled it to 1400 K in 9 ps and then to 100 K, and relaxed it. r²SCAN at 500 eV (PAW, Γ point, dipole correction) then relaxed it for up to 12 steps, towards 0.12 eV/Å. Atoms tagged 0 stayed where the potentials put them, and those tagged 2 moved as one body. The undoped stacks' and crystalline oxides' values were calculated beforehand in the DFT code, with the same PAW files. A threshold shift is the vacuum step of a blank, which is the same stack with a layer of HfO₂, less this stack's.", "check_against_measurements": "This method missed its check: for six elements, differences between mean shifts were 0.32 V off, where 0.25 was allowed and predicting no change gives 0.44. That supports a large change's direction, and not its size. The other quantities are unchecked. No measured shift was compared for Ac. No measured shift was compared for Hg.", "limits": "There is no silicon channel, gate metal or fixed charge, and the layer was put at the interface by hand. The potentials have no explicit long-range electrostatics. PET-MAD's energies favour large dipoles more than r²SCAN's do, so it probably exaggerates differences between layers. The slab's free faces can set its gap. The melt's height is fixed by an assumed volume for each oxide, which the added thickness mostly repeats.", "note": "This is one small glass. Its step scatters from glass to glass by 0.6 to 1.2 V, depending on the layer, so only the mean of many is a prediction. A state's shares are as the DFT code divides it among the atoms, and another division would give other shares.", "zero_of_the_shifts": "The blank only adds HfO₂ to HfO₂, which should shift nothing, yet its vacuum step lies 0.26 ± 0.05 V from that of the stack with no layer, for an unknown cause. So the zero of these shifts is unsure by about that much, and those from the blank were mostly more negative than the measured ones.", "left_out_of_the_mean_because": "the gap was under 0.2 eV", "r2SCAN": {"vacuum_step_hafnia_less_silica_eV": -0.468, "slab_gap_eV": 0.044, "highest_filled_state_shares": {"O": 0.72, "Si": 0.01, "Hf": 0.01, "Ac": 0.03, "Hg": 0.23}, "lowest_empty_state_shares": {"O": 0.94, "Si": 0.0, "Hf": 0.03, "Ac": 0.01, "Hg": 0.02}, "threshold_shift_V": 0.014, "largest_force_left_eV_per_angstrom": 0.083, "dopants": {"Ac": {"effective_coordination_number": 6.0, "oxygen_bond_angstrom": 2.555, "share_of_its_oxygens_on_Si": 0.41, "share_of_its_oxygens_on_Hf": 0.64}, "Hg": {"effective_coordination_number": 1.99, "oxygen_bond_angstrom": 2.137, "share_of_its_oxygens_on_Si": 0.62, "share_of_its_oxygens_on_Hf": 0.38}}, "Si_O_Si_bridges": 41, "oxygens_on_one_Si": 14, "O_O_bonds": 0}, "structure_from_the_learned_potentials": {"cell_angstrom": [10.5, 10.5, 30.0], "elements": "O O Si Si Si O O O Si O O Si O O Si O Si O Si Si O O O O O Si O Si O O O O Si O Si Si O O Si O O O O Si O O O O O O Si O O Si O O O O O O Si O Si O Si Si O O O Si Si O O O O O O O Hf O O Hf O Hf O Hf Hf O Hf O Hf Hf O O Hf O O O Hf O O O O O O Hf O O Hf O O Hf O O Hf O Hf O Hf O Hf Hf Hf O Hf O Hf O O O Hf O O O O O O O O O Hf O O Hf O Ac Ac Hg O Hg O O O Hg Ac O O O Ac O O Hg", "tags": "111000111001100110111010000111100000001000100111101011110011111010111000221111211121221112211211222122211221112111112111122122111212121122111112111111111111111111", "positions_angstrom": [[5.582, 9.308, 11.069], [10.403, 2.333, 12.439], [0.505, 6.04, 11.095], [5.177, 0.056, 7.027], [10.236, 8.836, 7.412], [8.065, 0.122, 8.726], [4.652, 0.12, 17.448], [3.696, 0.356, 10.392], [7.621, 1.046, 16.819], [1.141, 4.42, 7.806], [4.697, 5.555, 5.846], [9.448, 3.639, 12.061], [6.682, 2.375, 16.789], [2.021, 5.082, 5.441], [1.091, 3.98, 6.24], [9.863, 0.935, 10.379], [7.453, 9.153, 14.923], [6.965, 6.523, 6.989], [9.155, 10.143, 9.79], [4.631, 4.064, 9.403], [1.063, 6.31, 9.561], [5.476, 10.496, 8.59], [8.071, 6.898, 9.365], [4.266, 1.364, 6.627], [8.49, 2.088, 6.997], [3.159, 6.142, 5.972], [2.283, 10.496, 5.656], [5.331, 0.149, 10.195], [1.656, 6.422, 12.107], [1.741, 2.04, 10.587], [4.669, 7.601, 12.822], [9.384, 10.019, 6.617], [2.674, 8.983, 6.17], [4.204, 9.258, 6.747], [2.622, 1.268, 6.64], [8.585, 3.684, 6.653], [8.774, 4.814, 7.834], [2.877, 6.382, 7.559], [2.873, 1.522, 9.576], [6.706, 0.15, 6.42], [2.934, 7.616, 5.288], [1.292, 8.655, 7.001], [1.09, 10.412, 12.104], [8.154, 0.487, 7.148], [1.854, 2.555, 6.061], [8.422, 9.186, 10.851], [3.268, 4.929, 9.601], [9.933, 5.874, 16.344], [5.59, 3.934, 10.698], [9.471, 7.399, 7.22], [6.592, 2.844, 11.437], [7.084, 4.106, 6.062], [7.102, 7.224, 11.786], [2.601, 8.252, 15.806], [6.196, 1.382, 10.781], [6.658, 9.175, 13.528], [10.009, 3.853, 5.807], [5.543, 4.683, 8.21], [6.841, 8.251, 16.16], [9.765, 7.059, 11.371], [8.35, 7.554, 10.819], [6.379, 2.902, 13.028], [0.566, 1.24, 11.424], [2.164, 1.002, 8.199], [5.998, 8.297, 12.323], [2.068, 5.464, 8.622], [9.066, 4.318, 13.44], [4.003, 2.588, 9.123], [8.155, 3.179, 11.161], [8.352, 6.4, 7.852], [6.032, 5.204, 6.736], [10.206, 9.215, 8.993], [9.404, 3.387, 23.068], [1.898, 10.248, 22.449], [5.335, 9.946, 19.78], [3.684, 3.711, 20.026], [1.992, 9.151, 17.02], [8.167, 5.389, 18.187], [3.34, 8.648, 22.897], [5.643, 5.356, 19.032], [7.452, 4.459, 20.931], [2.312, 8.632, 18.993], [9.982, 8.732, 24.712], [5.48, 3.511, 21.22], [1.928, 1.653, 24.374], [3.109, 1.612, 22.711], [1.327, 5.304, 17.086], [4.781, 5.596, 21.576], [7.406, 6.206, 19.894], [4.158, 3.43, 22.863], [8.715, 1.469, 22.863], [8.854, 9.21, 19.319], [2.145, 8.856, 14.384], [6.839, 4.804, 23.608], [5.983, 10.336, 21.732], [0.493, 8.862, 20.216], [9.795, 7.082, 22.826], [7.241, 7.795, 24.639], [5.966, 6.668, 23.687], [1.443, 6.698, 18.884], [9.909, 10.223, 22.572], [1.533, 3.604, 22.574], [2.009, 8.7, 24.527], [7.095, 1.95, 21.674], [0.948, 3.674, 16.037], [0.655, 6.974, 24.287], [1.752, 6.864, 22.589], [2.061, 1.816, 20.939], [0.666, 0.334, 20.807], [2.222, 5.43, 20.887], [1.921, 5.079, 24.597], [5.568, 9.005, 17.856], [10.196, 4.982, 21.108], [2.148, 6.689, 15.914], [8.561, 7.172, 16.981], [7.443, 10.47, 18.039], [8.748, 5.292, 22.828], [4.127, 7.724, 18.569], [1.378, 3.659, 20.506], [5.894, 2.635, 19.246], [0.556, 6.804, 20.809], [3.052, 5.224, 22.888], [0.54, 3.436, 24.268], [8.879, 8.342, 14.83], [8.411, 8.591, 23.234], [9.924, 1.471, 24.555], [5.035, 3.741, 17.682], [7.818, 9.488, 20.996], [7.208, 7.887, 18.645], [7.408, 10.385, 23.232], [4.251, 1.144, 19.153], [9.945, 5.262, 24.608], [9.965, 0.461, 19.151], [5.425, 8.44, 22.45], [7.473, 6.888, 22.129], [9.192, 7.196, 20.022], [3.97, 6.815, 23.949], [4.336, 0.072, 23.135], [9.09, 1.799, 16.932], [0.557, 3.603, 18.698], [3.796, 5.922, 19.648], [3.328, 5.051, 17.781], [9.952, 1.915, 21.215], [0.716, 10.321, 24.162], [5.782, 4.581, 15.918], [8.474, 2.733, 19.47], [8.683, 3.895, 15.636], [4.418, 3.051, 13.617], [3.008, 8.104, 20.884], [4.942, 6.376, 15.698], [9.688, 8.539, 17.57], [3.577, 2.383, 17.619], [10.402, 4.542, 11.105], [10.39, 9.772, 14.603], [2.599, 8.516, 12.151], [0.742, 1.06, 14.997], [2.357, 0.129, 19.274], [4.257, 8.29, 15.929], [1.157, 1.43, 17.243], [4.662, 1.495, 21.19], [7.563, 0.204, 15.402], [1.98, 2.627, 14.135]]}, "structure_after_r2SCAN": {"cell_angstrom": [10.5, 10.5, 30.0], "elements": "O O Si Si Si O O O Si O O Si O O Si O Si O Si Si O O O O O Si O Si O O O O Si O Si Si O O Si O O O O Si O O O O O O Si O O Si O O O O O O Si O Si O Si Si O O O Si Si O O O O O O O Hf O O Hf O Hf O Hf Hf O Hf O Hf Hf O O Hf O O O Hf O O O O O O Hf O O Hf O O Hf O O Hf O Hf O Hf O Hf Hf Hf O Hf O Hf O O O Hf O O O O O O O O O Hf O O Hf O Ac Ac Hg O Hg O O O Hg Ac O O O Ac O O Hg", "tags": "111000111001100110111010000111100000001000100111101011110011111010111000221111211121221112211211222122211221112111112111122122111212121122111112111111111111111111", "positions_angstrom": [[5.478, 9.222, 10.974], [10.373, 2.386, 12.365], [0.444, 5.987, 11.051], [5.177, 0.056, 7.027], [10.236, 8.836, 7.412], [8.065, 0.122, 8.726], [4.198, 0.512, 17.446], [3.636, 0.34, 10.365], [7.228, 1.341, 16.684], [1.141, 4.42, 7.806], [4.697, 5.555, 5.846], [9.378, 3.633, 11.932], [6.249, 2.654, 16.736], [2.021, 5.082, 5.441], [1.091, 3.98, 6.24], [9.867, 0.976, 10.311], [7.191, 9.422, 14.836], [6.965, 6.523, 6.989], [9.162, 10.155, 9.785], [4.621, 4.054, 9.39], [1.076, 6.338, 9.552], [5.476, 10.496, 8.59], [8.05, 6.918, 9.362], [4.266, 1.364, 6.627], [8.49, 2.088, 6.997], [3.159, 6.142, 5.972], [2.283, 10.496, 5.656], [5.265, 0.121, 10.192], [1.584, 6.254, 12.111], [1.74, 2.097, 10.567], [4.613, 7.579, 12.849], [9.384, 10.019, 6.617], [2.674, 8.983, 6.17], [4.204, 9.258, 6.747], [2.622, 1.268, 6.64], [8.585, 3.684, 6.653], [8.774, 4.814, 7.834], [2.877, 6.382, 7.559], [2.858, 1.54, 9.567], [6.706, 0.15, 6.42], [2.934, 7.616, 5.288], [1.292, 8.655, 7.001], [1.044, 10.437, 12.032], [8.154, 0.487, 7.148], [1.854, 2.555, 6.061], [8.427, 9.209, 10.858], [3.259, 4.914, 9.592], [9.469, 6.035, 16.243], [5.541, 3.913, 10.709], [9.471, 7.399, 7.22], [6.508, 2.818, 11.474], [7.084, 4.106, 6.062], [7.074, 7.27, 11.804], [2.257, 8.498, 15.749], [6.077, 1.336, 10.893], [6.474, 9.344, 13.405], [10.009, 3.853, 5.807], [5.543, 4.683, 8.21], [6.544, 8.505, 16.046], [9.743, 7.052, 11.356], [8.327, 7.574, 10.822], [6.306, 3.018, 13.074], [0.556, 1.282, 11.372], [2.164, 1.002, 8.199], [5.906, 8.307, 12.285], [2.068, 5.464, 8.622], [9.001, 4.396, 13.266], [4.005, 2.579, 9.092], [8.066, 3.076, 11.132], [8.352, 6.4, 7.852], [6.032, 5.204, 6.736], [10.206, 9.215, 8.993], [9.008, 3.705, 22.976], [1.502, 10.565, 22.357], [4.933, 10.295, 19.699], [3.69, 4.029, 19.878], [1.622, 9.46, 16.904], [7.764, 5.716, 18.174], [2.944, 8.966, 22.806], [5.263, 5.815, 18.835], [7.053, 4.804, 20.833], [1.881, 8.928, 18.854], [9.586, 9.049, 24.62], [5.218, 3.826, 21.292], [1.533, 1.97, 24.282], [2.714, 1.929, 22.619], [0.844, 5.515, 17.024], [4.41, 5.938, 21.491], [6.969, 6.586, 19.853], [3.762, 3.747, 22.772], [8.319, 1.786, 22.771], [8.465, 9.529, 19.235], [1.855, 8.901, 14.261], [6.443, 5.122, 23.516], [5.595, 10.632, 21.656], [0.101, 9.187, 20.158], [9.399, 7.399, 22.735], [6.845, 8.112, 24.547], [5.57, 6.986, 23.595], [1.054, 7.013, 18.83], [9.513, 10.54, 22.48], [1.137, 3.921, 22.482], [1.614, 9.017, 24.436], [6.761, 2.292, 21.571], [0.813, 3.936, 15.901], [0.259, 7.292, 24.196], [1.356, 7.181, 22.497], [1.766, 2.206, 20.76], [0.323, 0.668, 20.682], [1.846, 5.557, 20.739], [1.525, 5.396, 24.505], [5.181, 9.368, 17.757], [9.73, 5.333, 21.045], [1.794, 6.957, 16.005], [8.195, 7.406, 16.94], [7.065, 10.787, 17.922], [8.352, 5.609, 22.737], [3.732, 8.097, 18.503], [0.647, 3.921, 20.508], [5.53, 2.962, 19.162], [0.179, 7.14, 20.708], [2.656, 5.542, 22.796], [0.144, 3.754, 24.176], [8.662, 8.728, 14.786], [8.015, 8.908, 23.142], [9.528, 1.789, 24.464], [4.681, 4.137, 17.642], [7.421, 9.774, 20.926], [6.793, 8.246, 18.572], [7.012, 10.702, 23.14], [3.792, 1.503, 19.187], [9.549, 5.58, 24.517], [9.553, 0.796, 19.071], [5.029, 8.757, 22.358], [7.063, 7.209, 22.045], [8.791, 7.518, 19.967], [3.574, 7.132, 23.857], [3.94, 0.39, 23.044], [8.672, 2.138, 16.694], [0.139, 3.979, 18.571], [3.416, 6.291, 19.576], [2.902, 5.312, 17.776], [9.672, 2.348, 21.073], [0.32, 10.639, 24.07], [5.417, 4.898, 15.813], [8.049, 3.08, 19.251], [7.918, 4.155, 15.25], [4.25, 3.278, 13.525], [2.593, 8.334, 20.772], [4.614, 6.72, 15.508], [9.344, 8.738, 17.575], [3.194, 2.749, 17.629], [10.265, 4.525, 10.908], [10.199, 10.083, 14.455], [2.474, 8.45, 12.055], [0.794, 1.229, 14.832], [1.926, 0.421, 19.202], [3.914, 8.611, 15.917], [0.753, 1.724, 17.094], [4.337, 1.829, 21.161], [7.11, 0.488, 15.289], [1.743, 3.144, 14.013]]}, "run_times": ["melt and quench of 2 cells with the learned potential PET-MAD, 64 runs (162 atoms): 2,187 to 12,971 s each on 4 vCPUs (AMD EPYC, Intel Xeon).", "r²SCAN relaxation, 117 runs (162 atoms): 395 to 4,771 s each on 16 vCPUs (AMD EPYC, Intel Xeon).", "HSE06 single point (162 atoms): 1,364 s on 16 vCPUs (AMD EPYC)."]}